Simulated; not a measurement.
{"formula": "FeIn2S4", "space_group": "Fd-3m", "property": "relaxed structure and formation energy", "method": {"name": "r²SCAN", "program": "dft", "known_error": "On compounds other than oxides and halides in our tests, it missed measured formation enthalpies by 0.06 eV per atom and volumes by 1.6% on average. Its competing phases and elements may have used any of our builds. Put on one zero, their energies agreed within 0.13 meV per atom in nine of ten, but about one magnetic run in fifty ended in another state."}, "notes": ["A learned potential took the relaxation's first steps, and DFT finished it. No distortion of lower symmetry was looked for, except any that an order of spins or orbitals brings, so the crystal may be unstable against one.", "The hull is built from a list of measured and predicted phases of these elements, in the same method. Most of those were relaxed by a learned potential and then loosely by DFT, which in a few left the potential's cell as it was.", "In our tests the cohesive energies of 22 transition metals missed by 0.4 eV per atom on average, and a compound carries its elements' errors in proportion.", "Our list of phases has no other structure of this formula, so none was compared.", "Its gap is called direct or indirect in the zone of the magnetic cell, which is twice as large as the crystal's primitive cell and folds its bands.", "r²SCAN can choose the wrong magnetic order, or give one to a crystal that really has none."], "caution": "Some of these results are doubtful; see the notes after them.", "structure": {"origin_choice": 2, "cell": {"a": 10.64}, "sites": [["Fe", "8a", 0.125, 0.125, 0.125], ["In", "16d", 0.5, 0.5, 0.5], ["S", "32e", 0.2535, 0.2535, 0.2535]], "relaxed_in": "r²SCAN", "before_relaxation": {"source": "a calculated one from the Alexandria database", "space_group": "Fd-3m", "origin_choice": 2, "cell": {"a": 10.665}, "sites": [["Fe", "8a", 0.125, 0.125, 0.125], ["In", "16d", 0.5, 0.5, 0.5], ["S", "32e", 0.2512, 0.2512, 0.2512]]}}, "values": {"formation_energy_eV_per_atom": -0.688, "energy_above_hull_meV_per_atom": 16, "cohesive_energy_eV_per_atom": 3.73, "band_gap_eV": 0.13, "gap_is_direct": true, "least_direct_gap_eV": 0.13, "density_g_per_cm3": 4.56, "volume_Å3_per_atom": 21.51, "magnetic_order": "antiferromagnetic", "kind_of_order_is_decided_in_this_method": true, "net_moment_μB_per_formula_unit": 0.0, "dimensions_of_bonding": 3, "is_polar": false, "nearest_neighbours_Å": {"Fe–S": 2.37, "In–S": 2.62}, "neighbours": {"Fe": "4 S at 2.37 Å [FeS₄ tetrahedron]", "In": "6 S at 2.62 Å [InS₆ octahedron]", "S": "1 Fe at 2.37 Å and 3 In at 2.62 Å"}, "shortest_distances_of_other_pairs_Å": {"In–In": 3.76}, "lowest_mixture_of_other_formulas": [{"formula": "In2S3", "space_group": "I4_1/amd", "share_of_atoms": 0.714, "formation_energy_eV_per_atom": -0.767, "structure_is_from": "the Materials Project"}, {"formula": "FeS", "space_group": "P4/nmm", "share_of_atoms": 0.286, "formation_energy_eV_per_atom": -0.55, "structure_is_from": "the Materials Project"}], "energy_above_that_mixture_meV_per_atom": 16}, "measured": ["Measured on In2FeS4 (alloy, Fd-3m): band gap 1.38 eV (300 K, optical transmission).", "Measured on In2FeS4 (alloy, Fd-3m): band gap 1.45 eV (80 K, optical transmission).", "Measured on In2FeS4 (alloy, Fd-3m): band gap 1.46 eV (20 K, optical transmission).", "Measured: density 4.67 g/cm³ (indite, calculated from X-ray cell).", "Measured: density 4.59 g/cm³ (indite, given as specific gravity)."], "notes_on_the_results": {"notes": ["Through its 4 S, Fe shares corners with 12 In. Through its 6 S, In shares edges with 6 In, and corners with 6 Fe.", "The formation energy is relative to ferromagnetic bcc Fe, tetragonal In and orthorhombic S₈.", "The relaxed crystal is itself among the listed phases, one from the Materials Project, and the Materials Project or the COD lists a sample in its space group.", "In its magnetic order, a distortion strains the crystal by up to 1.0% and shifts atoms by up to 0.01 Å, which is averaged out in the structure that is given.", "Calculated moments can open a gap as narrow as this crystal's in one that is really a metal, as r²SCAN's do in TaSe₂, though a real gap may also be wider."]}, "run_times": {"relaxation_and_ground_state": ["The learned potential PET-OMat, first guess at the structure, which DFT may not use (14 atoms): 10 s on 4 vCPUs (AMD EPYC).", "r²SCAN single point, 9 runs (14 atoms): from 8 s (3×3×3 k-mesh, spin-polarised) to 20 s (4×4×4 k-mesh, spin-polarised, light settings) on 4 vCPUs (AMD EPYC), summing to 2.1 min.", "r²SCAN single point, 6 runs (spin-polarised): from 14 s to 24 s (both of those: 28 atoms, 64 k-points, light settings) on 16 vCPUs (AMD EPYC), summing to 1.8 min.", "r²SCAN relaxation, 7 runs (spin-polarised): from 8 s (14 atoms, 4×4×4 k-mesh, 5 steps) to 52 s (28 atoms, 150 k-points, 5 steps) on 16 vCPUs (AMD EPYC), summing to 3.7 min.", "r²SCAN relaxation (14 atoms, 5×5×5 k-mesh, spin-polarised, 2 steps): 15 s on 16 vCPUs (AMD EPYC).", "r²SCAN single point, 5 runs (14 atoms, spin-polarised, light settings): from 17 s to 28 s (both of those: 5×5×5 k-mesh) on 4 vCPUs (AMD EPYC), summing to 1.9 min.", "r²SCAN single point, 3 runs (spin-polarised): from 16 s to 20 s (both of those: 28 atoms, 64 k-points, light settings) on 16 vCPUs (AMD EPYC), summing to 52 s.", "r²SCAN single point with band energies, 2 runs (28 atoms, 72 k-points, spin-polarised): 30 s (bands at 4 k-points) and 45 s (bands at 73 k-points) on 16 vCPUs (AMD EPYC).", "Together these used 2.4 vCPU-hours."]}}